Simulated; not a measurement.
{"formula": "Cu2O(SO4)", "space_group": "C2/m", "property": "relaxed structure and ground state", "method": {"name": "BEEF-vdW", "program": "VASP 6.6.1", "in_general": "The crystal is relaxed with density functional theory in VASP, a plane-wave PAW code, using BEEF-vdW, a nonlocal van der Waals functional that was trained on molecules, solids and surfaces, with spin. DFT starts from a learned potential's guess (PET-MAD or PET-OMat) where that lies near the starting structure, and from the starting structure too where the guess goes far. A few collinear magnetic orders are tried wherever a moment survives, and the relaxation keeps the starting symmetry unless such an order lowers it. All this is at 0 K, for perfectly ordered crystals, without zero-point energy, spin–orbit coupling or a Hubbard U. VASP gives the energies, forces and stresses, and our own optimiser moves the atoms and the cell, with the stress corrected for the finite cutoff."}, "structure": {"cell": {"a": 9.543, "b": 6.499, "c": 7.918, "beta": 123.56}, "sites": [["Cu", "4e", 0.25, 0.25, 0], ["Cu", "4i", 0.0799, 0, 0.2204], ["S", "4i", 0.4032, 0, 0.6821], ["O", "4i", 0.1485, 0, 0.0155], ["O", "4i", 0.3081, 0, 0.4577], ["O", "4i", 0.296, 0, 0.7603], ["O", "8j", 0.0152, 0.3111, 0.7525]], "relaxed_in": "BEEF-vdW", "starting_structure": "a measured one from the Crystallography Open Database", "before_relaxation": {"space_group": "C2/m", "cell": {"a": 9.37, "b": 6.319, "c": 7.639, "beta": 122.34}, "sites": [["Cu", "4e", 0.25, 0.25, 0], ["Cu", "4i", 0.0721, 0, 0.2182], ["S", "4i", 0.3976, 0, 0.6843], ["O", "4i", 0.1514, 0, 0.0217], ["O", "4i", 0.2947, 0, 0.4593], ["O", "4i", 0.2962, 0, 0.7768], ["O", "8j", 0.0084, 0.3094, 0.7502]]}}, "values": {"volume_Å3_per_atom": 12.79, "density_g_per_cm3": 3.88, "formation_energy_eV_per_atom": -0.888, "band_gap_eV": 0.38, "least_direct_gap_eV": 0.47, "magnetic_order": "antiferromagnetic", "net_spin_moment_μB_per_formula_unit": 0.0, "largest_atomic_spin_moment_μB": 0.53}, "measured": ["Measured at an unlisted temperature: a = 9.370 Å, b = 6.319 Å, c = 7.639 Å and β = 122.34° (Effenberger, Monatshefte für Chemie - Chemical Monthly, 1985; COD 9009694). The relaxed volume is 7.1% larger. In the measured cell, the relaxed fractional coordinates put every atom within 0.14 Å of its measured place."], "notes_on_the_results": {"notes": ["Relaxed Cu₂O(SO₄): space group C2/m, 16 atoms in the primitive cell, 12.79 Å³ per atom, 3.88 g/cm³", "Neighbours: Cu1 has 6 O (2 at 1.93, 2 at 2.04 and 2 at 2.71 Å). Cu2 has 5 O at 1.93 to 2.27 Å [distorted CuO₅ trigonal bipyramid]. S has 4 O (1 at 1.46, 1 at 1.48 and 2 at 1.52 Å). O1 has 4 Cu (3 at 1.93 and 1 at 2.06 Å). O2 has 1 S at 1.48 Å and 1 Cu at 1.94 Å (S–O–Cu 141°). O3 has 1 S at 1.46 Å and 2 Cu at 2.71 Å. O4 has 1 S at 1.52 Å and 2 Cu at 2.04 and 2.27 Å. The shortest Cu–Cu distance is 2.94 Å.", "Formation energy: −0.888 eV per atom, from fcc Cu (space group Fm-3m), orthorhombic S₈ (space group Fddd) and O₂ molecules.", "Magnetism: antiferromagnetic, with no net moment. Spins are parallel out to 2.94 Å, and opposed in half of the Cu1–Cu2 pairs at 3.09 Å and in all of the Cu1–Cu1 pairs at 3.25 Å. The moments within atomic spheres, whose radii are about 0.4 of each atom's shortest bond and so grow with it, are Cu1 ±0.48; Cu2 ±0.53; O1 ±0.25; O4 ±0.05 and ±0.01 μB.", "This is the lowest state found from 15 collinear starts. On the structure to which parallel spins first relaxed, rougher runs with fewer k-points give the states these energies in meV per Cu, by the share of pairs that are opposed: this order (none of Cu2–Cu2 at 2.93 Å, half of Cu1–Cu2 at 3.12 Å, none of Cu1–Cu1 at 4.81 Å and none of Cu2–Cu2 at 5.01 Å), −38; none of Cu2–Cu2 at 2.93 Å, half of Cu1–Cu2 at 3.12 Å, none of Cu1–Cu1 at 4.81 Å and all of Cu2–Cu2 at 5.01 Å, −36; none of Cu2–Cu2 at 2.93 Å, half of Cu1–Cu2 at 3.12 Å, all of Cu1–Cu1 at 4.81 Å and none of Cu2–Cu2 at 5.01 Å, −31; all of Cu2–Cu2 at 2.93 Å, half of Cu1–Cu2 at 3.12 Å, all of Cu1–Cu1 at 4.81 Å and all of Cu2–Cu2 at 5.01 Å, −28; parallel (0.5 μB on only half of the Cu), 0. With each relaxed and with the full k-points, this state lies 32 meV per Cu below parallel spins. The list leaves out further states, from −28 up. In the list, the states at −31 and 0 are metals.", "This order shifts atoms by up to 0.03 Å, which is averaged out in the structure above. Before that averaging, Cu2 has 5 O at 1.93 to 2.30 Å.", "Band gap (BEEF-vdW): 0.38 eV, indirect. The least direct gap is 0.47 eV. That is in the zone of the magnetic cell, which is twice as large as the crystal's primitive cell and folds its bands."]}, "run_times": {"this_calculation": ["VASP, BEEF-vdW single point, 22 runs: from 52 s (16 atoms, 36 k-points, spin-polarised, light settings) to 19 min (16 atoms, 216 k-points, spin-polarised) on 32 vCPUs, summing to 1.7 h.", "The learned potential PET-OMat, finite-difference Hessian to precondition DFT's relaxation, 4 runs: from 8 s (16 atoms) to 14 s (32 atoms) on 4 vCPUs, summing to 46 s.", "VASP, BEEF-vdW relaxation, 4 runs (spin-polarised): from 27 min (16 atoms, 216 k-points, 6 steps) to 73 min (16 atoms, 120 k-points, 6 steps) on 32 vCPUs (AMD EPYC), summing to 2.7 h.", "VASP, BEEF-vdW single point with band energies (32 atoms, 64 k-points, bands at 153 k-points, spin-polarised): 32 min on 32 vCPUs (AMD EPYC).", "Together these used 159 vCPU-hours."]}}